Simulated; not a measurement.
{"series": "The coherent twin boundary on (1 1 1) in zinc-blende SiC, by normal strain", "what_changes": "the normal strain", "about": "These values are gathered from the members' own records, and the series may have further members that aren't given here. A pair of members is compared in the methods that have both. The methods disagree on it if two put it in opposite orders, each by more than any stated margin, and it's otherwise too close to tell if one is within that margin. Signs are counted likewise. A percentage is null where the mean size is within the margin. Agreement between methods doesn't show that they're right.", "quantities": [{"quantity": "the fault's energy, in mJ/m²", "methods_and_checks": [{"for": ["−3% of normal strain", "+3% of normal strain"], "about": "r²SCAN relaxed a member in the DFT code, with plane waves and PAW, and any other functional is a single point on that structure, scaled to its own volume but for HSE06 and TASK. The strain lies along the normal, with the plane's lattice held. Every functional's energy is at r²SCAN's constant normal stress, and counts the work done against that, which is most of the strain's effect, so their agreement on it says little. Against measured intrinsic, I2 and single Shockley faults in 20 semiconductors, the median error was 10% (6 mJ/m²) in r²SCAN, 11% in HSE06, 18% in PBEsol and 29% in LDA. r²SCAN missed by a factor of 1.7 to 4.6 in ZnO, where it was low, and in GaN, InN, BeO, ZnS and ZnSe, where it was high. Other stackings' energies weren't checked. The effect of strain or of carriers hasn't been checked against measurements."}, {"for": ["none"], "about": "r²SCAN relaxed a member in the DFT code, with plane waves and PAW, and any other functional is a single point on that structure, scaled to its own volume but for HSE06 and TASK. Against measured intrinsic, I2 and single Shockley faults in 20 semiconductors, the median error was 10% (6 mJ/m²) in r²SCAN, 11% in HSE06, 18% in PBEsol and 29% in LDA. r²SCAN missed by a factor of 1.7 to 4.6 in ZnO, where it was low, and in GaN, InN, BeO, ZnS and ZnSe, where it was high. Other stackings' energies weren't checked."}], "members": [{"member": "−3% of normal strain", "r2SCAN": 10.4, "HSE06": 3.6, "PBEsol": -3.2, "LDA": -2.0}, {"member": "none", "r2SCAN": -2.2, "HSE06": -6.4, "PBEsol": -14.0, "LDA": -13.2}, {"member": "+3% of normal strain", "r2SCAN": -14.1, "HSE06": -16.5, "PBEsol": -24.6, "LDA": -24.2}], "agreement": {"margin": 2.0, "all methods": {"on_each_member's_sign": {"agree": 2, "disagree": 1}, "on_each_pair's_order": {"agree": 3, "disagree": 0}}, "HSE06 against r2SCAN": {"on_each_member's_sign": {"agree": 3, "disagree": 0}, "on_each_pair's_order": {"agree": 3, "disagree": 0}, "mean_difference": -4.47, "mean_absolute_difference_as_percent_of_the_mean_size": 50.2, "mean_absolute_difference_in_changes_between_members_as_percent_of_their_mean_size": 18.0}, "PBEsol against r2SCAN": {"on_each_member's_sign": {"agree": 2, "disagree": 1}, "on_each_pair's_order": {"agree": 3, "disagree": 0}, "mean_difference": -12.0, "mean_absolute_difference_as_percent_of_the_mean_size": 134.5, "mean_absolute_difference_in_changes_between_members_as_percent_of_their_mean_size": 12.7}, "LDA against r2SCAN": {"on_each_member's_sign": {"agree": 2, "disagree": 0, "too_close_to_tell": 1}, "on_each_pair's_order": {"agree": 3, "disagree": 0}, "mean_difference": -11.2, "mean_absolute_difference_as_percent_of_the_mean_size": 125.5, "mean_absolute_difference_in_changes_between_members_as_percent_of_their_mean_size": 9.4}}}, {"quantity": "the narrowing of the gap in the repeated cell, in eV", "methods_and_checks": [{"for": ["−3% of normal strain", "+3% of normal strain"], "about": "Repeating the fault confines an edge that it doesn't bind, which lessens a narrowing or makes it negative. A lone fault has no such part. r²SCAN relaxed a member in the DFT code, with plane waves and PAW, and any other functional is a single point on that structure, scaled to its own volume but for HSE06 and TASK. Against 12 measured falls of an exciton's energy at stacking faults, HSE06's narrowing had a median error of 23% (0.03 eV). It was within 15% for six of seven faults in 4H-SiC and 78% too large for the (4,1) fault, and 31 to 52% too small in GaN, ZnO and GaAs. Other boundaries' levels weren't checked. Cells half as long again moved five narrowings by 0.02 eV (14%) on average, and more than doubled 3C-SiC's, which is polar. The effect of strain or of carriers hasn't been checked against measurements."}, {"for": ["none"], "about": "Repeating the fault confines an edge that it doesn't bind, which lessens a narrowing or makes it negative. A lone fault has no such part. r²SCAN relaxed a member in the DFT code, with plane waves and PAW, and any other functional is a single point on that structure, scaled to its own volume but for HSE06 and TASK. Against 12 measured falls of an exciton's energy at stacking faults, HSE06's narrowing had a median error of 23% (0.03 eV). It was within 15% for six of seven faults in 4H-SiC and 78% too large for the (4,1) fault, and 31 to 52% too small in GaN, ZnO and GaAs. Other boundaries' levels weren't checked. Cells half as long again moved five narrowings by 0.02 eV (14%) on average, and more than doubled 3C-SiC's, which is polar."}], "members": [{"member": "−3% of normal strain", "HSE06": -0.063, "r2SCAN": -0.062, "TASK": -0.064}, {"member": "none", "HSE06": -0.05, "r2SCAN": -0.05, "TASK": -0.051}, {"member": "+3% of normal strain", "HSE06": -0.055, "r2SCAN": -0.055, "TASK": -0.057}], "agreement": {"margin": 0.01, "all methods": {"on_each_member's_sign": {"agree": 3, "disagree": 0}, "on_each_pair's_order": {"agree": 1, "disagree": 0, "too_close_to_tell": 2}}, "r2SCAN against HSE06": {"on_each_member's_sign": {"agree": 3, "disagree": 0}, "on_each_pair's_order": {"agree": 1, "disagree": 0, "too_close_to_tell": 2}, "mean_difference": 0.000333, "mean_absolute_difference_as_percent_of_the_mean_size": 0.6, "mean_absolute_difference_in_changes_between_members_as_percent_of_their_mean_size": null}, "TASK against HSE06": {"on_each_member's_sign": {"agree": 3, "disagree": 0}, "on_each_pair's_order": {"agree": 1, "disagree": 0, "too_close_to_tell": 2}, "mean_difference": -0.00133, "mean_absolute_difference_as_percent_of_the_mean_size": 2.4, "mean_absolute_difference_in_changes_between_members_as_percent_of_their_mean_size": null}}}]}